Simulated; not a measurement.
{"formula": "Zr5Sn4", "space_group": "P6_3/mcm", "property": "optical response and colour of a metal", "method": {"name": "r²SCAN", "program": "dft", "known_error": "In our tests on 21 metals, its reflectance near 633 nm missed the measured one by 4 percentage points in the median, but by 19 to 28 in copper, TiN and AuAl₂, and in an earlier test by 38 in VN."}, "notes": ["The spectrum is that of independent particles, without local fields or spin–orbit coupling. The free electrons' damping isn't calculated, but taken as 0.1 eV. The transitions between bands are smeared by 0.1 eV, and their lifetimes, which would smooth peaks and dips, are left out.", "A reflectance is a flat surface's at normal incidence, and the colour is that of its mirror reflection in daylight. They and ε are means over polarisations. The film is free-standing and has that mean ε, and the sunlight is AM1.5G. The sphere is far smaller than the wavelength, and a value for a range is a mean over photon energy.", "The lowest plasmon is taken as the first energy at which ε₁ rises through zero with an ε₂ under 2, or under 5 if that zero is sharp. The strongest peak of energy loss can lie far higher. Over 8 eV ε₁ often grazes zero, so the plasmon can be many eV wide, and another zero could have counted. Its energy hasn't been tested against measurement."], "caution": "The crystal's structure or ground state is in some doubt; see the notes after the results.", "values": {"unscreened_plasma_energy_of_free_electrons_eV": 2.86, "least_unscreened_plasma_energy_over_polarisations_eV": 2.3, "polarisation_of_plasmon_and_onset": "along c", "lowest_plasmon_eV": 16.56, "interband_onset_eV": null, "reflectance_percent": {"450 nm": 45, "550 nm": 46, "633 nm": 53, "650 nm": 53}, "permittivity_at_633_nm": {"ε1": 2.5, "ε2": 21}, "interband_ε2": {"0.5 eV": 34, "0.75 eV": 34, "1 eV": 26, "1.25 eV": 23, "1.5 eV": 22, "2 eV": 20, "3 eV": 16, "5 eV": 11}, "colour_CIELAB": {"L*": 74, "a*": 4, "b*": 2, "C*": 5}, "sunlight_absorbed_by_an_opaque_piece_percent": 48, "daylight_through_a_10_nm_film_percent": 27, "width_of_hyperbolic_range_eV": 0.0, "absorption_of_a_small_sphere_in_water_um2_per_um3": {"400 to 700 nm": 13, "700 to 1350 nm": 5.1}, "mean_interband_ε2_from_800_to_2500_nm": 27}, "structure": {"cell": {"a": 8.825, "c": 5.957}, "sites": [["Zr", "4d", "1/3", "2/3", 0], ["Zr", "6g", 0.2796, 0, 0.25], ["Sn", "2b", 0, 0, 0], ["Sn", "6g", 0.6126, 0, 0.25]], "relaxed_in": "r²SCAN", "starting_structure": "a calculated one from the Materials Project"}, "ground_state": {"method": "r²SCAN", "program": "dft", "energy_above_hull_meV_per_atom": 0, "magnetic_order": "none"}, "notes_on_the_results": {"notes": ["The free electrons' plasma energy is 2.86 eV (2.3 across c and 3.7 along c). The plasmon is given for light polarised along c, where the crystal conducts best. That polarisation's ε₁ first rises through zero at 1.37 eV, but with an ε₂ of 22 that is too damped to count as a plasmon. The lowest zero that is sharp, or has little loss, is the plasmon at 16.56 eV.", "For light polarised along c, the ε₂ of the transitions between bands is already over 1 at 0.3 eV, the lowest energy that is looked at, so no onset is given. A clear window, in which it stays under 1 just above the plasmon, is looked for only where the plasmon lies under 5 eV.", "At 633 nm, by axis, ε is 3.7 + 23i across c and −0.10 + 17i along c. Depending on the polarisation, it reflects 53% across c and 51% along c, a contrast of 3 points by the unrounded values.", "The absorption of a small sphere of it in water has no strong, clear peak between 0.5 and 5 eV, but rises to 47 μm² per μm³ by 5 eV. The sphere's plasmon needs ε₁ near −3.5 and a small ε₂.", "From 0.52 eV to 1.36 eV, ε₁ is negative for one polarisation and positive for another, and that is the widest of several such stretches. But to count as hyperbolic it has to be larger in size than ε₂ in both, and no such range is 0.05 eV wide. Within that stretch it comes nearest at 0.67 eV, where ε is 11 + 33i across c and −12 + 37i along c.", "The remaining notes are on the crystal's structure and ground state.", "Learned potentials relaxed some other structures of this formula and put them higher, and DFT didn't calculate them, so one may still be lower."]}, "run_times": {"this_property": ["r²SCAN single point with independent-particle optics (18 atoms, 200 k-points, 163 empty bands): 75 min on 4 vCPUs (AMD EPYC)."]}}